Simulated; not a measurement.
{"step": "SiH3Br* → SiH3* + Br*", "covered_by": "Si*, 24 in the cell, or 17.6 a nm²", "face": "C54-TiSi₂(111)", "about": "Part of a network of reactions for the thermal atomic layer deposition of TiSi2 on itself. The slab was cut from the crystal at rev-vdW-DF2's lattice (a = 4.805, b = 8.267, c = 8.541 Å), and is 6.9 Å thick, with its lowest 42% of atoms held and Si outermost. In rev-vdW-DF2 it had the lowest surface energy of 26 endings of 9 low-index faces that aren't polar, each in its smallest cell, at chemical potentials midway between those of the film's equilibria with its two neighbouring solids. In rev-vdW-DF2's tests of this slab with Cl, CO and an adatom, a finer k-mesh than the energies' moved an energy of adsorption by up to 0.01 eV (1.1%), a wider cell (where the site was the same) by 0.006 eV (0.5%), and more held layers by 0.04 eV (3.5%), where the percentages are of those energies' mean size. The film is taken to be this form of the crystal, though it may grow in another, or be amorphous.", "method": "Plane-wave PAW DFT in our DFT code. rev-vdW-DF2 made the structures and vibrations, from starts that learned potentials proposed, and r²SCAN+rVV10, optB88-vdW and RPBE are single points on those structures. optB88-vdW is close kin to rev-vdW-DF2, so their agreement shows little. RPBE has no dispersion, so it binds large fragments too weakly, to the slab and to each other. A star marks what is adsorbed. Energies are electronic, with no zero-point energy unless they say so. PET-MAD ran with D3 dispersion. The slab is Ti24Si48, with its lowest 30 atoms held, in a cell of 1.36 nm² by 27.5 Å, with a dipole correction. Its k-mesh is 2×2 shifted for structures and 3×3 for energies, which are extrapolated from a Gaussian smearing of 0.2 eV. Each energy had a search for lower electronic states. rev-vdW-DF2's also tested for a magnet, and the other methods have spin only where it found one. In a bond or a structure the slab's atoms are marked (s) and the layer's (l), and z is from the slab's highest atom under the layer alone. Atoms count as bonded within 1.22 times the sum of their covalent radii plus 0.1 Å, and hollows of different stacking aren't told apart. Wavenumbers are with the slab held still, so by the reduced mass the stretch of a bond to one of its atoms is too low, by up to about half where that atom is much the lighter. The layer is held still too, so the stretch of a heavy atom's bond to one of its light atoms can be several times too low. The layer serves as the surface. Its atoms stay near their places in the lowest arrangement found in which all touch the slab, and none of the slab's moves by over about 1.8 Å. Each energy is taken against that layer alone. Whatever the equation names is added to the whole layer. Whether such a layer would form, or last at a process's temperature, isn't tested here. Each reactant and product is at its lowest found, in a cell of its own with the whole layer. But SiH3Br* was sought by landing the free molecule, so a lower form may lie behind a barrier. A path may pass through such a form, and the values still count from the given one.", "the_layer_alone_in_rev-vdW-DF2": {"copies_by_their_bonds": {"Si to 1 Si": 9, "Si to 2 Si and 1 Ti": 6, "Si to 4 Si and 2 Ti": 3, "Si to 3 Si and 2 Ti": 2, "Si to 2 Si": 1, "Si to 2 Si and 2 Ti": 1, "Si to 3 Si and 1 Ti": 1, "Si to 1 Si and 1 Ti": 1}, "contacts_of_bonding_length_between_copies": {"Si–Si": 41}, "it_rebuilds_the_face": "It moves atoms of the slab by up to about 1.1 Å."}, "search": "The learned potential PET-MAD began 18 scans and 40 guesses with the bonds half made, and refined the lowest. DFT tried 1 of its lowest paths, and a lower one may exist. Moves between sites are taken to be faster than the step.", "known_errors": ["Against 15 barriers of small molecules on Ru, Rh, Ir and NiAl, derived from measurements (three are those of functionals that match molecular beams, one of them RPBE), the mean absolute error was 0.41 eV (46% of the mean size) in rev-vdW-DF2, 0.50 (55%) in r²SCAN+rVV10, 0.35 (39%) in optB88-vdW and 0.16 (18%) in RPBE. On average rev-vdW-DF2 put the 7 from the gas 0.56 eV (77%) too low, the 5 splittings on the surface 0.29 eV (31%) too low and the 3 recombinations 0.28 eV (22%) too high. In rev-vdW-DF2, 29 differences between them of over 0.2 eV (0.87 on average) were 58% off, and 86% had the right sign. So rev-vdW-DF2 missed our pass mark (0.2 eV and 25%, with differences under 50% off and 85% right in sign). RPBE met it. Trends between faces are barely tested. No measured case had a halogen, a precursor or a large ligand, or was on Mo or a silicide.", "That check is of clean faces. Among spectators only two values were checked, water's binding among O on Ru and CO's barrier to burning among O on Rh (with 0.44 of a layer, against the measured 0.5), and the mean absolute error was 0.18 eV (20% of the mean size) in rev-vdW-DF2, 0.33 (37%) in r²SCAN+rVV10, 0.18 (21%) in optB88-vdW and 0.27 (30%) in RPBE. These are too few for a pass.", "A lower arrangement may exist. A fragment that is no step's reactant has seldom had such a start.", "Of 161 random states and tops on covered faces, a search twice as long from another seed found one lower by over 0.1 eV for 29 (18%), by 1.12 eV at most, and only a higher one for 25. It found one for 1 of the 2 that had none.", "In 14 random cases with no spin in the narrower cells, VASP's r²SCAN+rVV10 gave the saddles' heights over their two ends within 0.008 eV of this program's on average (1.0% of their mean size), and 0.04 eV at worst."], "outcome": "The top is a saddle that was converged on DFT's forces, with a negative curvature along its mode. DFT relaxations from its two sides gave the structures before and after it. Those could stop at 0.05 eV/Å, so either may be a shelf and no true minimum.", "top_above_the_reactants_eV": {"covered": {"rev-vdW-DF2": 0.3, "r²SCAN+rVV10": 0.29, "optB88-vdW": 0.26, "RPBE": 0.57, "range": "0.31 eV, 87% of their mean size (0.04 eV without RPBE)"}}, "top_above_the_free_molecule_eV": {"covered": {"rev-vdW-DF2": -0.14, "r²SCAN+rVV10": -0.14, "optB88-vdW": -0.27, "RPBE": 0.78, "range": "1.05 eV, 316% of their mean size (0.13 eV without RPBE)", "signs": "differ, but only by RPBE's"}}, "top_above_the_products_eV": {"covered": {"r²SCAN+rVV10": 1.88, "optB88-vdW": 2.08, "RPBE": 2.02}}, "rates": {"about": "By transition-state theory, at kT/h over the highest in free energy of the top and the two sides, with no tunnelling, diffusion or count of equivalent paths. Where two fragments meet, a constant is per site, and is to be multiplied by both coverages. The adsorbate's atoms vibrate harmonically on a rigid slab, with imaginary modes and those under 50 cm⁻¹ raised to that, which understates the entropy of what is loosely bound. They leave out the layer's own vibrations and the entropy of its arrangements.", "°C": [200, 300, 400], "forward": {"rev-vdW-DF2_zero_point_change_to_the_top_eV": -0.02, "rev-vdW-DF2_prefactor_over_the_top_at_300_°C_per_s": "4.1e+11", "log10_rate_constant_per_s": {"rev-vdW-DF2": [8.6, 9.1, 9.5], "r²SCAN+rVV10": [8.7, 9.2, 9.6], "optB88-vdW": [9.1, 9.5, 9.8], "RPBE": [5.7, 6.8, 7.5], "range": [3.4, 2.7, 2.3], "range_without_RPBE": [0.5, 0.4, 0.3]}}, "backward": {"rev-vdW-DF2_zero_point_change_to_the_top_eV": 0.01, "rev-vdW-DF2_prefactor_over_the_top_at_300_°C_per_s": "8.3e+11", "log10_rate_constant_per_s": {"rev-vdW-DF2": [-8.0, -4.5, -2.1], "r²SCAN+rVV10": [-8.2, -4.7, -2.2], "optB88-vdW": [-10.3, -6.4, -3.7], "RPBE": [-9.7, -5.9, -3.3], "range": [2.3, 1.9, 1.6], "range_without_RPBE": [2.3, 1.9, 1.6]}}, "from_the_gas": {"about": "Of an ideal gas that is trapped at every collision, and then either leaves or takes this step, on 15 sites a nm².", "collisions_per_site_and_s_at_10_Pa": [7700.0, 7000.0, 6400.0], "log10_chance_per_collision": {"rev-vdW-DF2": [-2.5, -2.6, -2.6], "r²SCAN+rVV10": [-2.5, -2.6, -2.7], "optB88-vdW": [-1.2, -1.5, -1.7], "RPBE": [-12.4, -10.8, -9.6], "range": [11.2, 9.3, 7.9], "range_without_RPBE": [1.3, 1.1, 1.0]}}}, "in_rev-vdW-DF2": {"apart": {"SiH3Br*": "no bond to the slab", "Br*": "Br to 1 Si", "SiH3*": "Si to 1 Si"}, "along_the_path": {"before": {"eV_against_the_top_on_the_structures_mesh": -0.32, "parting_Si1–Br5_Å": 2.25, "bonded": "no bond to the slab"}, "top": {"eV_against_the_top_on_the_structures_mesh": 0.0, "parting_Si1–Br5_Å": 2.46, "bonded": "Br to 1 Si"}, "after": {"eV_against_the_top_on_the_structures_mesh": -1.19, "parting_Si1–Br5_Å": 4.16, "bonded": "Si to 1 Si; Br to 1 Si"}}, "at_the_top": {"bonds_to_the_slab_Å": {"Br5–Si(l)": [2.64]}, "own_bonds_Å": {"Si1–H2": 1.48, "Si1–H3": 1.49, "Si1–H4": 1.49, "Si1–Br5": 2.46}, "bader_charge_e": -0.08, "bader_charges_e": {"Si1": 2.41, "H2": -0.64, "H3": -0.63, "H4": -0.64, "Br5": -0.58}, "work_function_eV": {"the_layer_alone": 4.46, "with_it": 4.31}, "wavenumbers_cm-1": "96i 33 69 93 130 169 283 580 653 715 742 893 2128 2188 2211", "structure_Å": "Si1 0.00 0.00 3.97; H2 -1.17 0.90 3.93; H3 0.14 -0.79 5.23; H4 0.76 -0.55 2.82; Br5 1.58 1.85 4.36; Si(l) 2.46 2.41 1.94"}}, "notes": ["SiH3Br* is taken as it lands from the gas, with no full bond from its Si to the slab. A form with one may be much lower, and may be the one in which it lands on another face.", "The clean face's top is no saddle.", "The two faces' tops are bound in unlike ways, so their difference includes a change of path.", "In RPBE the reactant lies above the free molecule at this structure, so barriers and rates from that state mean little there."], "doubts": ["Some of these results are doubtful; see the notes after them."], "notes_on_the_results": {"doubts": ["SiH3Br* moves an atom of the slab or the layer by 1.09 Å, so it doesn't simply lie on the face as that was cut.", "Br* moves an atom of the slab or the layer by 1.14 Å, so it doesn't simply lie on the face as that was cut.", "SiH3* moves an atom of the slab or the layer by 1.23 Å, so it doesn't simply lie on the face as that was cut.", "The top moves an atom of the slab or the layer by 1.01 Å, so it doesn't simply lie on the face as that was cut.", "The top is taken against the reactant's rearranged layer too."]}, "run_times": ["a search for a fragment's layers with the learned potential PET-MAD (102 atoms): 2,171 s on 16 vCPUs (AMD EPYC).", "anneals by molecular dynamics, and relaxations with a learned potential, and not DFT (96 atoms): 147 s on one shared H100.", "relaxations with a learned potential, and not DFT (96 atoms): 1 s on one shared H100.", "rev-vdW-DF2 relaxation of a slab in our DFT code, 5 runs (96 atoms): 87 to 223 s each on 16 vCPUs (AMD EPYC).", "rev-vdW-DF2 single point on a slab in our DFT code, with a search for lower electronic states, 6 runs (96 to 101 atoms): 18 to 818 s each on 16 vCPUs (AMD EPYC, Intel Xeon).", "a search for a fragment's poses with the learned potential PET-MAD (101 atoms): 371 s on 16 vCPUs (Intel Xeon).", "a search for a step's saddles with the learned potential PET-MAD (101 atoms): 1,554 s on 16 vCPUs (AMD EPYC).", "rev-vdW-DF2 search for a saddle and its ends in our DFT code, with the learned potential PET-MAD choosing the steps (101 atoms): 556 s on 16 vCPUs (AMD EPYC).", "r²SCAN+rVV10 single point on a slab in our DFT code, with a search for lower electronic states, 3 runs (96 to 101 atoms): 220 to 477 s each on 16 vCPUs (Intel Xeon).", "optB88-vdW single point on a slab in our DFT code, with a search for lower electronic states, 3 runs (96 to 101 atoms): 45 to 96 s each on 16 vCPUs (AMD EPYC, Intel Xeon).", "RPBE single point on a slab in our DFT code, with a search for lower electronic states, 3 runs (96 to 101 atoms): 47 to 98 s each on 16 vCPUs (AMD EPYC, Intel Xeon).", "rev-vdW-DF2 force constants of an adsorbate by finite differences in our DFT code (101 atoms): 376 s on 16 vCPUs (AMD EPYC)."]}